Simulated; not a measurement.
{"formula": "Hg12SnF7", "space_group": "P1", "property": "relaxed structure and formation energy", "method": {"name": "r²SCAN+rVV10", "program": "our DFT code"}, "notes": ["DFT took every step of the relaxation. No distortion of lower symmetry was looked for, except any that an order of spins or orbitals brings, so the crystal may be unstable against one.", "The values with spin–orbit coupling rest on a further run, with no atom moved. All the others leave it out. In our tests on six compounds, our DFT code and VASP differed by 0.01 eV per atom on average in the coupling's effect on the formation energy.", "The hull is built from a list of measured and predicted phases of these elements, in the same method. Most of those were relaxed by a learned potential and then loosely by DFT, which in a few left the potential's cell as it was.", "The states at the Fermi level are averaged over about 0.1 eV.", "A label such as Hg1 counts that element's sites, in the structure's order."], "caution": "Some of these results are doubtful; see the notes after them.", "values": {"formation_energy_eV_per_atom": -1.049, "energy_above_hull_meV_per_atom": 69, "cohesive_energy_eV_per_atom": 1.98, "band_gap_eV": 0.0, "states_at_fermi_level_per_eV_per_atom": 0.09, "unenhanced_sommerfeld_coefficient_mJ_per_K2_per_mol_of_atoms": 0.22, "density_g_per_cm3": 10.34, "volume_Å3_per_atom": 21.35, "magnetic_order": "none", "formation_energy_with_spin_orbit_eV_per_atom": -1.034, "band_gap_with_spin_orbit_eV": 0.0, "states_at_fermi_level_with_spin_orbit_per_eV_per_atom": 0.1, "dimensions_of_bonding": 3, "is_polar": true, "nearest_neighbours_Å": {"Sn–F": 1.93, "Hg–F": 2.21, "Hg–Hg": 2.67}, "neighbours": {"Hg1": "4 Hg at 2.85 to 3.27 Å", "Hg2": "5 Hg at 2.67 to 3.16 Å", "Hg3": "1 F at 2.21 Å and 3 Hg (1 at 2.67, 1 at 3.02 and 1 at 3.10 Å) [1 more F at 2.80 Å]", "Hg4": "7 Hg at 2.85 to 3.49 Å", "Hg5": "1 F at 2.83 Å and 5 Hg at 2.87 to 3.15 Å", "Hg6": "2 F at 2.84 and 2.97 Å and 7 Hg at 2.97 to 3.33 Å", "Hg7": "7 Hg at 2.83 to 3.52 Å", "Hg8": "1 F at 2.45 Å and 5 Hg at 2.87 to 3.42 Å", "Hg9": "3 F (1 at 2.55, 1 at 2.73 and 1 at 2.87 Å) and 5 Hg at 2.84 to 3.48 Å", "Hg10": "1 F at 2.40 Å and 4 Hg at 2.78 to 3.10 Å", "Hg11": "8 Hg at 2.79 to 3.52 Å", "Hg12": "4 Hg at 2.78 to 3.24 Å", "Sn": "6 F at 1.93 to 2.04 Å [SnF₆ octahedron]", "F1": "3 Hg (1 at 2.21, 1 at 2.55 and 1 at 2.73 Å)", "F2 and F4": "1 Sn at 1.93 to 1.94 Å", "F3": "1 Sn at 1.95 Å and 2 Hg at 2.83 and 2.87 Å", "F5": "1 Sn at 1.96 Å and 3 Hg (1 at 2.80, 1 at 2.87 and 1 at 2.90 Å)", "F6": "5 Hg (2 at 2.40 to 2.45 and 3 at 2.84 to 2.98 Å, the nearest two 165° apart)", "F7": "2 Sn at 2.04 Å (178° apart)"}, "lowest_mixture_of_other_formulas": [{"formula": "Hg3SnF6", "space_group": "C2/m", "share_of_atoms": 0.5, "formation_energy_eV_per_atom": -1.959, "structure_is_from": "our own calculations"}, {"formula": "Hg", "share_of_atoms": 0.4}, {"formula": "HgF", "space_group": "I4/mmm", "share_of_atoms": 0.1, "formation_energy_eV_per_atom": -1.377, "structure_is_from": "the Materials Project"}], "energy_above_that_mixture_meV_per_atom": 69, "lower_form_from_a_second_start": {"space_group": "P1", "cell": {"a": 4.037, "b": 10.318, "c": 10.569, "alpha": 77.14, "beta": 90.12, "gamma": 78.73}, "sites": [["Hg", "1a", 0, 0, 0], ["Hg", "1a", 0.1049, 0.7966, 0.5538], ["Hg", "1a", 0.1244, 0.7223, 0.3304], ["Hg", "1a", -0.179, 0.2813, 0.8377], ["Hg", "1a", -0.0401, 0.9326, 0.7439], ["Hg", "1a", 0.2686, 0.4499, 0.6055], ["Hg", "1a", 0.2397, 0.4535, -0.0501], ["Hg", "1a", 0.3815, 0.1458, 0.6731], ["Hg", "1a", 0.5781, 0.7713, -0.0514], ["Hg", "1a", 0.7713, 0.4459, 0.4024], ["Hg", "1a", 0.6841, 0.6152, 0.7341], ["Hg", "1a", 0.718, 0.4924, 0.1355], ["Sn", "1a", 0.436, 0.1003, 0.2848], ["F", "1a", 0.1223, 0.6958, 0.1335], ["F", "1a", 0.3456, 0.2781, 0.3229], ["F", "1a", 0.4833, 0.002, 0.4657], ["F", "1a", 0.3928, 0.1854, 0.0996], ["F", "1a", 0.5237, 0.9252, 0.2338], ["F", "1a", 0.872, 0.2175, 0.5346], ["F", "1a", 0.9385, 0.0948, 0.2825]]}}, "structure": {"cell": {"a": 4.072, "b": 9.762, "c": 11.51, "alpha": 72.61, "beta": 82.45, "gamma": 78.74}, "sites": [["Hg", "1a", 0, 0, 0], ["Hg", "1a", -0.1863, 0.694, 0.6123], ["Hg", "1a", -0.0043, 0.6595, 0.3902], ["Hg", "1a", -0.1687, 0.3077, 0.9072], ["Hg", "1a", -0.0158, 0.9112, 0.723], ["Hg", "1a", 0.3707, 0.4446, 0.708], ["Hg", "1a", 0.1727, 0.4651, 0.0257], ["Hg", "1a", 0.4002, 0.126, 0.7354], ["Hg", "1a", 0.5988, 0.7714, 0.0511], ["Hg", "1a", 0.5727, 0.4112, 0.459], ["Hg", "1a", 0.5156, 0.6783, 0.8475], ["Hg", "1a", 0.6372, 0.4343, 0.2103], ["Sn", "1a", 0.328, 0.0397, 0.3176], ["F", "1a", 0.0669, 0.6635, 0.1958], ["F", "1a", 0.2187, 0.2193, 0.3634], ["F", "1a", 0.3222, -0.0727, 0.4891], ["F", "1a", 0.3459, 0.1461, 0.1454], ["F", "1a", 0.4294, 0.8571, 0.2724], ["F", "1a", 0.9567, 0.2893, 0.6134], ["F", "1a", 0.8297, 0.0362, 0.3174]], "relaxed_in": "r²SCAN+rVV10", "before_relaxation": {"source": "a calculated one from the Alexandria database", "space_group": "P1", "cell": {"a": 4.199, "b": 10.732, "c": 11.985, "alpha": 77.65, "beta": 80.45, "gamma": 79.95}, "sites": [["Hg", "1a", 0, 0, 0], ["Hg", "1a", 0.0089, 0.6928, 0.6224], ["Hg", "1a", 0.0254, 0.7223, 0.3909], ["Hg", "1a", 0.1, 0.2725, 0.9076], ["Hg", "1a", 0.1741, 0.8987, 0.7108], ["Hg", "1a", 0.4417, 0.4572, 0.683], ["Hg", "1a", 0.4701, 0.4113, 0.0196], ["Hg", "1a", 0.5421, 0.0854, 0.7538], ["Hg", "1a", 0.5973, 0.7855, 0.0534], ["Hg", "1a", 0.6141, 0.4658, 0.4198], ["Hg", "1a", 0.6366, 0.6605, 0.8526], ["Hg", "1a", 0.8704, 0.5018, 0.1685], ["Sn", "1a", 0.4054, 0.0938, 0.3281], ["F", "1a", 0.1095, 0.7134, 0.2046], ["F", "1a", 0.3127, 0.2782, 0.3374], ["F", "1a", 0.3566, 0.0446, 0.4974], ["F", "1a", 0.4676, 0.141, 0.1579], ["F", "1a", 0.4908, 0.9083, 0.3173], ["F", "1a", 0.8393, 0.2734, 0.7222], ["F", "1a", 0.9075, 0.091, 0.3271]]}}, "notes_on_the_results": {"notes": ["The crystal's relaxation moved far from the starting structure.", "Through their 1 to 3 F, Hg3, Hg5, Hg6 and Hg8 to Hg10 each share corners with 0 to 6 Hg (Hg–F–Hg 67 to 165°) and 0 to 1 Sn. Through its 6 F, Sn shares corners with 2 Hg and 2 Sn (Sn–F–Sn 178°).", "Started from a learned potential's guess instead, DFT relaxes the crystal into another form, with space group P1 and 21.02 Å³ per atom, which is 3 meV per atom lower.", "Neighbours in that form: Hg1 has 4 Hg at 2.95 to 3.30 Å. Hg2 has 5 Hg (2 at 2.64 to 2.70 and 3 at 3.05 to 3.43 Å, the nearest two 164° apart). Hg3 has 1 F at 2.16 Å and 4 Hg (1 at 2.64 and 3 at 3.37 to 3.52 Å). Hg4 has 8 Hg at 2.97 to 3.42 Å. Hg5 has 6 Hg at 2.70 to 3.23 Å. Hg6 has 9 Hg at 2.95 to 3.52 Å. Hg7 has 1 F at 2.81 Å and 6 Hg at 2.89 to 3.27 Å. Hg8 has 3 F (1 at 2.41, 1 at 2.59 and 1 at 2.90 Å) and 5 Hg at 2.85 to 3.19 Å. Hg9 has 2 F at 2.78 and 2.81 Å and 6 Hg at 3.04 to 3.30 Å. Hg10 has 3 F (1 at 2.41, 1 at 2.86 and 1 at 2.91 Å) and 3 Hg (1 at 2.75, 1 at 2.95 and 1 at 2.96 Å). Hg11 has 8 Hg at 3.05 to 3.31 Å. Hg12 has 4 Hg at 2.75 to 3.05 Å. Sn has 6 F at 1.93 to 2.02 Å [SnF₆ octahedron, angles 87 to 95°]. F1 has 5 Hg (1 at 2.16 and 4 at 2.78 to 2.90 Å). F2 has 1 Sn at 1.93 Å and 2 Hg at 2.86 and 2.91 Å. F3 has 1 Sn at 1.95 Å and 3 Hg (1 at 2.84, 1 at 2.90 and 1 at 2.95 Å). F4 has 1 Sn at 1.95 Å and 1 Hg at 2.81 Å (Sn–F–Hg 136°). F5 has 1 Sn at 1.96 Å. F6 has 3 Hg (2 at 2.41 and 1 at 2.59 Å). F7 has 2 Sn at 2.02 Å (176° apart). The shortest Hg–Sn distance is 3.91 Å.", "The other values and the later notes are of the crystal, and not of that form.", "The formation energy is relative to solid Hg, grey Sn and F₂ molecules.", "Another structure of this formula, one from Alexandria in space group P1 too, lies 3 meV per atom below the crystal, which counts as a tie, and has nearly the same volume.", "No lower state came from starting with parallel spins."], "on_the_method": {"known_error": "On compounds with a large volume per atom in our tests, it missed measured formation enthalpies by 0.06 eV per atom and volumes by 1.7% on average. Its competing phases and elements may have used any of our builds. Put on one zero, their energies agreed within 0.13 meV per atom in nine of ten, but about one magnetic run in fifty ended in another state."}}, "run_times": {"relaxation_and_ground_state": ["The learned potential PET-MAD, first guess at the structure, which DFT may not use (20 atoms): 32 s on 4 vCPUs (AMD EPYC).", "Our DFT code, r²SCAN+rVV10 single point, 8 runs (20 atoms): from 20 s (84 k-points, light settings) to 88 s (84 k-points, spin-polarised, light settings) on 16 vCPUs, summing to 5.5 min.", "Our DFT code, r²SCAN+rVV10 relaxation, 7 runs (20 atoms): from 63 s (48 k-points, 8 steps) to 7.1 min (240 k-points, 9 steps) on 16 vCPUs (Intel Xeon), summing to 29 min.", "Our DFT code, r²SCAN+rVV10 single point with band energies (20 atoms, 120 k-points, bands at 322 k-points): 3.9 min on 16 vCPUs (Intel Xeon).", "Our DFT code, r²SCAN+rVV10 single point with density of states (20 atoms, 48 k-points, 384-point k-mesh for the density of states): 61 s on 16 vCPUs (Intel Xeon).", "Our DFT code, r²SCAN+rVV10+SOC single point with density of states (20 atoms, 48 k-points, 384-point k-mesh for the density of states): 5.5 min on 16 vCPUs (Intel Xeon).", "Together these used 12 vCPU-hours."]}}